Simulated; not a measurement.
{"material": "P6₃/mcm Nb₅N₆(0001) on Pm-3m MgPd(111)", "family": "joints between two conductors", "design": {"substrate": "MgPd", "film": "Nb5N6", "fit": 1}, "method": "One abrupt interface between two stoichiometric slabs in vacuum, at 0 K, with the film strained to the substrate. Indices are on the axes of each space group's standard setting. Each crystal was relaxed beforehand in r²SCAN+rVV10 in VASP. The learned potential PET-MAD ranked its faces and endings, and with D3 chose the arrangement, and but for magnetic metals and some other magnets set the film's thinning and inner displacements and each slab's far face, which DFT holds as they are. r²SCAN+rVV10 in our DFT code (PAW, 480 eV, dipole correction) relaxed up to 6 Å on each side of the interface, and the same atoms of each slab alone, for up to three pairs of endings. The values are those of the pair with the highest work of separation less the cost of its two cuts, which is the potential's less what the bare slabs gain in DFT.", "check_against_measurements": {"summary": "The works were compared with published values for 30 pairs. The 6 pairs of solid elements, whose values rest on estimated surface energies, were 0.27 J/m² off (root mean square), but the 24 of a metal on a carbide, nitride or boride, mostly measured as liquid drops and then raised by 28% (the median by which the solid metals' calculated surface energies exceed their liquids' measured surface tensions), were 1.3 J/m² too high on average, and their differences hardly beat predicting none (1.15 against 1.26 J/m²). The work functions of 41 faces, nearly all of elements, were 0.31 eV off, and 0.11 eV too low on average. Works between other compounds, and the distance, are unchecked. About a fifth of the library was added after this comparison: most of its magnets, ordered alloys and semimetals, every crystal of over 24 atoms, and those with Pr, Nd or a noble gas.", "properties": {"work of separation": {"bar": "missed, with an error in a change of 1.18 J/m², against a bar of 0.45 and 1.44 for predicting no change", "least_change_taken_as_resolved": "1.45 J/m²"}, "contact potential": {"bar": "missed, with an error in a change of 0.41 eV, against a bar of 0.30 and 0.82 for predicting no change", "least_change_taken_as_resolved": "0.45 eV"}}}, "warnings": ["Nothing tests how far the two crystals would react in time, or whether this interface could be grown. Other faces, endings or oxygen contents can give very different values."], "caution": "Some of these results are doubtful; see the notes after them.", "substrate": {"formula": "MgPd", "space_group": "Pm-3m", "lattice_lengths_A": [3.142, 3.142, 3.142], "face": "(111)", "cells_in_the_ending": 1, "outer_planes_before_relaxing": "Mg, Pd at 0.9 Å, Mg at 1.8 Å, Pd at 2.7 Å", "on_the_relaxed_bare_face": "each element's outermost atom lies at a depth of 0.0 Å for Mg and 1.0 Å for Pd", "bare_work_function_eV": 3.45}, "film": {"formula": "Nb5N6", "space_group": "P6_3/mcm", "lattice_lengths_A": [5.2, 5.2, 10.387], "face": "(0001)", "cells_in_the_ending": 1, "outer_planes_before_relaxing": "Nb, N₃ at 1.3 Å, Nb₃ at 2.6 Å (the cut goes through a plane of Nb₂, and leaves it partly filled, with Nb)", "on_the_relaxed_bare_face": "each element's outermost atom lies at a depth of 0.0 Å for Nb and 0.9 Å for N", "note": "The lattice lengths are the unstrained crystal's, and the bare levels the strained film's.", "bare_work_function_eV": 3.54}, "fit": "3 cells of Nb₅N₆(0001) on 4 of MgPd(111), with [10-10] along [10-1], in 68.4 Å² and 155 atoms; the film is strained by −1.3% and −1.3% in the plane and +1.1% along its normal", "values": {"work_of_separation_J_per_m2": 2.42, "shortest_distance_across_A": 2.07, "contact_potential_eV": 0.09}, "standard_errors": {}, "definitions": {"work_of_separation_J_per_m2": "The energy to part the interface into two relaxed slabs, with the film still strained.", "shortest_distance_across_A": "The shortest distance between an atom of the substrate and one of the film.", "contact_potential_eV": "The film's work function less the substrate's, on the bare faces that join."}, "search": ["the learned potential PET-MAD, with D3's dispersion, relaxed 32 placings of 2 pairs of endings, and has a work of separation of 2.85 J/m² for this one", "MgPd ends, before relaxing and in one cell of its face, in Mg, Pd at 0.9 Å, Mg at 1.8 Å, Pd at 2.7 Å", "Nb₅N₆ ends, before relaxing and in one cell of its face, in Nb, N₃ at 1.3 Å, Nb₃ at 2.6 Å (the cut goes through a plane of Nb₂, and leaves it partly filled, with Nb)"], "other_endings": ["in the same DFT with MgPd ending in Pd, Mg at 0.9 Å, Pd at 1.8 Å, Mg at 2.7 Å, which ranks 0.16 J/m² behind: contact potential −0.90 eV and work of separation 2.26 J/m², with a bare work function of 4.44 eV for MgPd and Nb–Pd nearest across (its joined cell's furthest atom, of Pd, moved 0.63 Å)"], "bonding": "shortest distance across 2.07 Å (N–Mg, the film's atom first); contacts within 1.17 times their covalent radii and 0.7 Å of both atoms' shortest: N–Mg 13.2 per nm² at 2.07–2.23 Å, Nb–Pd 4.4 per nm² at 2.61–2.63 Å, Nb–Mg 8.8 per nm² at 3.11–3.29 Å", "structure": {"cell_A": [[8.887, 0.0, 0.0], [-4.444, 7.697, 0.0], [0.0, 0.0, 40.96]], "symbols": "Pd Mg Pd Mg Pd Mg Pd Mg Pd Mg Pd Mg Pd Mg Pd Mg Pd Mg Pd Mg Pd Mg Pd Mg Pd Mg Pd Mg Pd Mg Pd Mg Pd Mg Pd Mg Pd Mg Pd Mg Pd Mg Pd Mg Pd Mg Pd Mg Pd Mg Pd Mg Pd Mg Pd Mg Nb N N N Nb Nb Nb N N N Nb Nb N N N Nb Nb Nb N N N Nb Nb N N N Nb Nb Nb N N N Nb Nb N N N Nb Nb Nb N N N Nb Nb N N N Nb Nb Nb N N N Nb Nb N N N Nb Nb Nb N N N Nb Nb N N N Nb Nb Nb N N N Nb Nb N N N Nb Nb Nb N N N Nb Nb N N N Nb Nb Nb N N N Nb", "substrate_atoms": 56, "positions_from_the_learned_potential_A": [[2.22, 1.29, 6.65], [0.0, 0.0, 7.27], [0.0, 2.57, 8.17], [2.22, 1.28, 9.15], [0.0, 0.0, 10.04], [0.0, 2.56, 10.9], [2.22, 1.28, 11.82], [-0.0, 0.0, 12.73], [-0.0, 2.57, 13.69], [2.21, 1.3, 14.4], [0.0, 0.07, 15.55], [-0.01, 2.57, 16.76], [2.35, 1.28, 16.93], [-3.07, 7.64, 18.87], [0.0, 5.13, 6.65], [-2.22, 3.85, 7.27], [-2.22, 6.42, 8.17], [0.0, 5.13, 9.15], [-2.22, 3.85, 10.04], [-2.22, 6.41, 10.9], [-0.0, 5.13, 11.82], [-2.22, 3.85, 12.73], [-2.24, 6.41, 13.61], [-0.01, 5.12, 14.4], [-2.17, 3.81, 15.53], [-2.31, 6.39, 16.28], [-0.07, 5.25, 16.93], [5.89, 2.64, 18.9], [6.67, 1.29, 6.65], [4.45, 0.0, 7.27], [4.45, 2.57, 8.17], [6.67, 1.28, 9.15], [4.44, 0.0, 10.04], [4.44, 2.56, 10.9], [6.67, 1.28, 11.82], [4.44, 0.0, 12.73], [4.45, 2.58, 13.62], [6.68, 1.28, 14.4], [4.44, 0.01, 15.38], [4.45, 2.67, 16.3], [6.58, 1.18, 16.94], [-0.03, 7.69, 18.36], [4.45, 5.13, 6.65], [2.23, 3.85, 7.27], [2.23, 6.42, 8.17], [4.44, 5.13, 9.15], [2.22, 3.85, 10.04], [2.22, 6.41, 10.9], [4.44, 5.13, 11.82], [2.22, 3.85, 12.73], [2.23, 6.4, 13.62], [4.44, 5.13, 14.59], [2.15, 3.82, 15.54], [2.28, 6.36, 16.3], [4.46, 5.15, 17.3], [1.52, 5.1, 18.89], [2.93, 2.56, 34.31], [1.5, 1.72, 33.4], [4.37, 1.74, 33.39], [2.91, 4.22, 33.4], [-1.5, 3.38, 32.03], [1.4, 3.43, 32.03], [4.44, 3.45, 32.03], [2.91, 4.25, 30.71], [1.47, 1.7, 30.71], [4.4, 1.73, 30.71], [5.89, 2.56, 29.42], [2.93, 2.56, 29.42], [1.48, 3.44, 28.13], [-1.55, 3.44, 28.13], [4.41, 3.37, 28.13], [1.41, 1.73, 26.79], [2.96, 4.29, 26.79], [4.41, 1.67, 26.79], [-1.55, 3.43, 25.45], [4.41, 3.38, 25.45], [1.48, 3.44, 25.45], [2.93, 2.56, 24.16], [5.89, 2.56, 24.15], [1.48, 1.69, 22.88], [4.4, 1.74, 22.85], [2.91, 4.26, 22.86], [-1.49, 3.38, 21.57], [1.41, 3.41, 21.56], [4.41, 3.45, 21.53], [2.9, 4.25, 20.17], [1.47, 1.68, 20.2], [4.37, 1.72, 20.1], [2.86, 2.55, 19.15], [2.93, 7.69, 34.31], [1.5, 6.85, 33.4], [4.37, 6.87, 33.39], [7.36, 1.65, 33.4], [2.94, 0.81, 32.03], [5.84, 0.86, 32.03], [-0.01, 0.89, 32.03], [7.35, 1.69, 30.71], [1.47, 6.84, 30.71], [4.4, 6.86, 30.71], [-2.99, 7.69, 29.42], [2.93, 7.69, 29.42], [5.92, 0.87, 28.13], [2.89, 0.87, 28.13], [-0.03, 0.81, 28.13], [1.41, 6.86, 26.79], [7.41, 1.72, 26.79], [4.41, 6.8, 26.79], [2.89, 0.87, 25.45], [-0.03, 0.81, 25.45], [5.92, 0.87, 25.45], [2.93, 7.68, 24.16], [-3.0, 7.69, 24.15], [1.47, 6.83, 22.85], [4.41, 6.86, 22.87], [7.34, 1.69, 22.88], [2.95, 0.81, 21.55], [5.85, 0.84, 21.55], [-0.02, 0.89, 21.57], [7.35, 1.69, 20.2], [1.48, 6.86, 20.1], [4.41, 6.88, 20.17], [7.4, 0.06, 19.15], [-1.51, 5.13, 34.31], [5.94, 4.29, 33.4], [-0.07, 4.31, 33.39], [-1.53, 6.79, 33.4], [2.94, 5.94, 32.03], [-3.04, 5.99, 32.03], [-0.01, 6.02, 32.03], [-1.53, 6.82, 30.71], [5.91, 4.27, 30.71], [-0.04, 4.3, 30.71], [1.45, 5.13, 29.42], [-1.52, 5.13, 29.42], [-2.97, 6.01, 28.13], [2.89, 6.0, 28.13], [-0.03, 5.94, 28.13], [5.86, 4.29, 26.79], [-1.48, 6.85, 26.79], [-0.04, 4.23, 26.79], [2.89, 6.0, 25.45], [-0.03, 5.94, 25.45], [-2.97, 6.0, 25.45], [-1.52, 5.13, 24.16], [1.45, 5.13, 24.15], [5.9, 4.26, 22.87], [-0.04, 4.31, 22.88], [-1.54, 6.82, 22.85], [2.96, 5.96, 21.53], [-3.03, 5.97, 21.52], [-0.02, 6.02, 21.54], [-1.51, 6.79, 20.09], [5.93, 4.25, 20.17], [-0.03, 4.3, 20.19], [-1.47, 5.07, 19.14]], "relaxed_positions_A": [[2.22, 1.29, 6.65], [0.0, 0.0, 7.27], [0.0, 2.57, 8.17], [2.22, 1.28, 9.15], [0.0, 0.0, 10.04], [0.0, 2.56, 10.9], [2.22, 1.28, 11.82], [0.0, 0.0, 12.73], [0.01, 2.56, 13.67], [2.22, 1.29, 14.41], [0.02, 0.07, 15.52], [-0.0, 2.56, 16.69], [2.36, 1.28, 16.96], [-3.06, 7.61, 18.88], [0.0, 5.13, 6.65], [-2.22, 3.85, 7.27], [-2.22, 6.42, 8.17], [0.0, 5.13, 9.15], [-2.22, 3.85, 10.04], [-2.22, 6.41, 10.9], [0.0, 5.13, 11.82], [-2.22, 3.85, 12.73], [-2.24, 6.41, 13.61], [-0.01, 5.12, 14.41], [-2.17, 3.8, 15.53], [-2.29, 6.37, 16.3], [-0.05, 5.24, 16.97], [5.87, 2.65, 18.89], [6.67, 1.29, 6.65], [4.45, 0.0, 7.27], [4.45, 2.57, 8.17], [6.67, 1.28, 9.15], [4.44, 0.0, 10.04], [4.44, 2.56, 10.9], [6.67, 1.28, 11.82], [4.44, 0.0, 12.73], [4.46, 2.58, 13.62], [6.69, 1.28, 14.41], [4.45, -0.0, 15.38], [4.45, 2.66, 16.31], [6.6, 1.16, 16.97], [-0.02, 7.69, 18.28], [4.45, 5.13, 6.65], [2.23, 3.85, 7.27], [2.23, 6.42, 8.17], [4.44, 5.13, 9.15], [2.22, 3.85, 10.04], [2.22, 6.41, 10.9], [4.44, 5.13, 11.82], [2.22, 3.85, 12.73], [2.24, 6.39, 13.61], [4.45, 5.13, 14.61], [2.14, 3.83, 15.52], [2.31, 6.35, 16.31], [4.48, 5.14, 17.39], [1.56, 5.1, 18.9], [2.94, 2.56, 34.33], [1.5, 1.72, 33.42], [4.38, 1.74, 33.42], [2.92, 4.21, 33.42], [-1.5, 3.37, 32.06], [1.41, 3.42, 32.06], [4.45, 3.45, 32.06], [2.92, 4.25, 30.74], [1.48, 1.7, 30.73], [4.41, 1.73, 30.73], [5.9, 2.56, 29.45], [2.94, 2.56, 29.44], [1.48, 3.43, 28.15], [-1.54, 3.43, 28.15], [4.42, 3.37, 28.15], [1.42, 1.72, 26.81], [2.97, 4.28, 26.81], [4.41, 1.66, 26.81], [-1.54, 3.43, 25.47], [4.42, 3.37, 25.47], [1.48, 3.43, 25.47], [2.95, 2.55, 24.18], [5.89, 2.55, 24.2], [1.49, 1.69, 22.92], [4.41, 1.73, 22.9], [2.91, 4.25, 22.92], [-1.48, 3.38, 21.6], [1.42, 3.4, 21.6], [4.42, 3.45, 21.57], [2.89, 4.25, 20.23], [1.48, 1.67, 20.25], [4.39, 1.72, 20.15], [2.87, 2.53, 19.2], [2.94, 7.69, 34.33], [1.5, 6.85, 33.42], [4.38, 6.87, 33.42], [7.37, 1.65, 33.42], [2.95, 0.8, 32.06], [5.85, 0.86, 32.06], [0.0, 0.88, 32.06], [7.36, 1.68, 30.74], [1.48, 6.83, 30.73], [4.41, 6.86, 30.73], [-2.99, 7.69, 29.45], [2.94, 7.69, 29.44], [5.93, 0.87, 28.15], [2.9, 0.86, 28.15], [-0.02, 0.8, 28.15], [1.42, 6.85, 26.81], [7.41, 1.72, 26.81], [4.41, 6.79, 26.81], [2.9, 0.86, 25.47], [-0.03, 0.81, 25.47], [5.93, 0.87, 25.47], [2.93, 7.69, 24.19], [-2.98, 7.68, 24.2], [1.48, 6.82, 22.91], [4.42, 6.86, 22.92], [7.35, 1.68, 22.92], [2.96, 0.8, 21.58], [5.86, 0.84, 21.58], [-0.01, 0.88, 21.6], [7.35, 1.7, 20.25], [1.49, 6.85, 20.16], [4.43, 6.88, 20.24], [7.4, 0.06, 19.2], [-1.5, 5.12, 34.33], [5.95, 4.28, 33.42], [-0.07, 4.3, 33.42], [-1.52, 6.78, 33.42], [2.95, 5.94, 32.06], [-3.04, 5.99, 32.06], [0.0, 6.01, 32.06], [-1.53, 6.81, 30.74], [5.92, 4.26, 30.73], [-0.04, 4.29, 30.73], [1.46, 5.12, 29.45], [-1.51, 5.12, 29.44], [-2.96, 6.0, 28.15], [2.9, 5.99, 28.15], [-0.02, 5.93, 28.15], [5.86, 4.29, 26.81], [-1.47, 6.85, 26.81], [-0.03, 4.23, 26.81], [2.9, 5.99, 25.47], [-0.03, 5.94, 25.47], [-2.96, 6.0, 25.47], [-1.52, 5.13, 24.18], [1.45, 5.12, 24.21], [5.92, 4.26, 22.92], [-0.03, 4.3, 22.92], [-1.53, 6.81, 22.89], [2.97, 5.95, 21.57], [-3.02, 5.96, 21.57], [-0.01, 6.01, 21.58], [-1.51, 6.79, 20.14], [5.94, 4.23, 20.23], [-0.01, 4.3, 20.25], [-1.46, 5.07, 19.18]], "largest_force_eV_per_A": 0.061}, "notes_on_the_results": {"warnings": ["The joined cell has rearranged, moving an atom of Mg in MgPd by 1.6 Å, and another search could end elsewhere.", "The crystals have begun to react or mix, and the values include that. These atoms have lost at least half of their shortest bonds to their own crystal, and are bonded to the other: 3 Mg of MgPd (from Pd to N)."]}, "run_times": ["structure search with the learned potential PET-MAD and D3 (155 atoms): 362 s on 16 vCPUs (AMD EPYC).", "r²SCAN+rVV10 relaxation of a slab in our DFT code, 2 runs (99 to 155 atoms): 327 to 1,700 s each on 16 vCPUs (Intel Xeon).", "r²SCAN+rVV10 single point of a slab in our DFT code, 2 runs (99 to 155 atoms): 339 to 2,074 s each on 16 vCPUs (Intel Xeon).", "r²SCAN+rVV10 relaxation of a slab in our DFT code, 3 runs (56 to 155 atoms): 35 to 871 s each on 16 vCPUs (AMD EPYC, Intel Xeon).", "r²SCAN+rVV10 single point of a slab in our DFT code, 3 runs (56 to 155 atoms): 24 to 304 s each on 16 vCPUs (AMD EPYC, Intel Xeon)."]}